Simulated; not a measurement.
{"step": "SiHI* → SiH* + I*", "face": "NbSi₂(10-12)", "about": "Part of a network of reactions for the thermal atomic layer deposition of NbSi2 on itself. The slab was cut from the crystal at rev-vdW-DF2's lattice (a = 4.810, c = 6.607 Å), and is 7.6 Å thick, with its lowest 52% of atoms held and Si outermost. In rev-vdW-DF2 it had the lowest surface energy, by only 1 to 3%, of 24 endings of 6 low-index faces that aren't polar, each in its smallest cell, at chemical potentials midway between those of the film's equilibria with its two neighbouring solids. In rev-vdW-DF2's tests of this slab with Cl, CO and an adatom, a finer k-mesh than the energies' moved an energy of adsorption by up to 0.006 eV (0.5%), a wider cell (where the site was the same) by 0.01 eV (1.0%), and more held layers by 0.03 eV (2.5%), where the percentages are of those energies' mean size.", "method": "Plane-wave PAW DFT in our DFT code. rev-vdW-DF2 made the structures and vibrations, from starts that learned potentials proposed, and r²SCAN+rVV10, optB88-vdW and RPBE are single points on those structures. optB88-vdW is close kin to rev-vdW-DF2, so their agreement shows little, and RPBE has no dispersion, so it binds large fragments too weakly. A star marks what is adsorbed. Each fragment is alone in its cell on a clean face, where a film that grows is crowded and rough. Energies are electronic, with no zero-point energy unless they say so. The slab is Nb27Si60, with its lowest 45 atoms held, in a cell of 1.53 nm² by 25 Å, with a dipole correction. Its k-mesh is 2×2 shifted for structures and 3×3 shifted for energies, which are extrapolated from a Gaussian smearing of 0.2 eV. Each energy had a search for lower electronic states. rev-vdW-DF2's also tested for a magnet, and the other methods have spin only where it found one. Wavenumbers are with the slab held still, so by the reduced mass the stretch of a bond to one of its atoms is too low, by up to about half where that atom is much the lighter. Reactants and products are each at their lowest found, and apart, from runs that aren't among those timed here. Atoms count as bonded within 1.22 times the sum of their covalent radii plus 0.1 Å, and hollows of different stacking aren't told apart.", "search": "The learned potential PET-MAD began 18 scans and 40 guesses with the bonds half made, and refined the lowest, which it also tried at 24 other places. Another learned potential climbed from 32 copies of the lowest tops. DFT tried 4 of the lowest paths, and a lower one may exist. Moves between sites and conformers are taken to be faster than the step. One calculator jumped between all these structures, which is the likely cause of any warning on its trajectory's energy.", "known_errors": ["Against 15 barriers of small molecules on Ru, Rh, Ir and NiAl, derived from measurements (three are those of functionals that match molecular beams, one of them RPBE), the mean absolute error was 0.41 eV (46% of the mean size) in rev-vdW-DF2, 0.50 (55%) in r²SCAN+rVV10, 0.35 (39%) in optB88-vdW and 0.16 (18%) in RPBE. On average rev-vdW-DF2 put the 7 from the gas 0.56 eV (77%) too low, the 5 splittings on the surface 0.29 eV (31%) too low and the 3 recombinations 0.28 eV (22%) too high. In rev-vdW-DF2, 29 differences between them of over 0.2 eV (0.87 on average) were 58% off, and 86% had the right sign. So rev-vdW-DF2 missed our pass mark (0.2 eV and 25%, with differences under 50% off and 85% right in sign). RPBE met it. Trends between faces are barely tested. No measured case had a halogen, a precursor or a large ligand, or was on Mo or a silicide.", "A random 162 steps were searched again on PET-MAD alone, about three times as hard and from another seed. In rev-vdW-DF2 its top was over 0.1 eV lower (about 14% of a typical barrier) in 24, and that much higher in 11. Only 10 of the lower ones were converged saddles that lead to the products, and those were at most 0.5 eV lower.", "As a test of the program alone, VASP made r²SCAN+rVV10 single points on the same structures for 1099 steps of smaller fragments without spin. Its barriers differed from our DFT code's by a mean 0.004 eV (0.6% of their mean size), and by at most 0.03."], "outcome": "The top is a saddle that was converged on DFT's forces, with a negative curvature along its mode. DFT relaxations from its two sides gave the structures before and after it. Those could stop at 0.05 eV/Å, so either may be a shelf and no true minimum. The saddle's mode hardly changes the reacting Si–I distance, so it's mainly another motion, such as a turn, a slide or an approach to the slab.", "top_above_the_reactants_eV": {"rev-vdW-DF2": 0.51, "r²SCAN+rVV10": 0.52, "optB88-vdW": 0.43, "RPBE": 0.58, "range": "0.15 eV, 29% of their mean size (0.09 eV without RPBE)"}, "reaction_energy_eV": {"rev-vdW-DF2": -0.71, "r²SCAN+rVV10": -0.8, "optB88-vdW": -0.7, "RPBE": -0.61, "range": "0.19 eV, 27% of their mean size (0.10 eV without RPBE)", "signs": "agree"}, "rates": {"about": "By transition-state theory, at kT/h over the highest in free energy of the top and the two sides, with no tunnelling, diffusion or count of equivalent paths. Where two fragments meet, a constant is per site, and is to be multiplied by both coverages. The adsorbate's atoms vibrate harmonically on a rigid slab, with imaginary modes and those under 50 cm⁻¹ raised to that, which understates the entropy of what is loosely bound.", "°C": [200, 300, 400], "forward": {"rev-vdW-DF2_zero_point_change_to_the_top_eV": 0.01, "rev-vdW-DF2_prefactor_over_the_top_at_300_°C_per_s": "2.8e+12", "log10_rate_constant_per_s": {"rev-vdW-DF2": [6.9, 7.9, 8.6], "r²SCAN+rVV10": [6.8, 7.8, 8.5], "optB88-vdW": [7.7, 8.6, 9.2], "RPBE": [6.1, 7.3, 8.1], "range": [1.6, 1.3, 1.1], "range_without_RPBE": [0.9, 0.8, 0.7]}}, "backward": {"rev-vdW-DF2_zero_point_change_to_the_top_eV": 0.0, "rev-vdW-DF2_prefactor_over_the_top_at_300_°C_per_s": "3.4e+12", "log10_rate_constant_per_s": {"rev-vdW-DF2": [-0.5, 1.8, 3.4], "r²SCAN+rVV10": [-1.5, 1.0, 2.7], "optB88-vdW": [0.5, 2.6, 4.1], "RPBE": [-0.1, 2.1, 3.7], "range": [2.0, 1.6, 1.4], "range_without_RPBE": [2.0, 1.6, 1.4]}}}, "in_rev-vdW-DF2": {"apart": {"SiHI*": "Si to 2 Nb and 2 Si; H to 1 Nb", "I*": "I to 1 Nb and 1 Si", "SiH*": "Si to 2 Nb and 2 Si"}, "along_the_path": {"before": {"eV_against_the_top_on_the_structures_mesh": -0.01, "parting_Si1–I3_Å": 2.61, "bonded": "Si to 2 Si; I to 1 Nb"}, "top": {"eV_against_the_top_on_the_structures_mesh": 0.0, "parting_Si1–I3_Å": 2.63, "bonded": "Si to 2 Si; I to 1 Nb"}, "after": {"eV_against_the_top_on_the_structures_mesh": -1.18, "parting_Si1–I3_Å": 3.63, "bonded": "Si to 2 Nb and 2 Si; I to 2 Nb"}}, "at_the_top": {"bonds_to_the_slab_Å": {"Si1–Si(s)": [2.3, 2.39], "I3–Nb(s)": [3.31]}, "own_bonds_Å": {"Si1–H2": 1.51, "Si1–I3": 2.63}, "bader_charge_e": -0.23, "bader_charges_e": {"Si1": 0.79, "H2": -0.6, "I3": -0.41}, "work_function_eV": {"clean": 4.98, "with_it": 4.88}, "d_band_centre_of_the_bonded_atoms_when_clean_eV": 0.61, "largest_move_of_a_slab_atom_Å": 0.15, "wavenumbers_cm-1": "10i 34 57 164 271 300 477 645 2055", "structure_Å": "Si1 0.00 0.00 0.97; H2 -0.04 0.82 2.23; I3 0.01 -2.39 2.06; Si(s) -1.41 1.13 -0.60; Si(s) 1.81 0.03 -0.45; Nb(s) 0.84 -2.51 -1.14"}}, "run_times": ["a search for a fragment's poses with the learned potential PET-MAD (90 atoms): 124 s on 16 vCPUs (AMD EPYC).", "a search for a step's saddles with the learned potential PET-MAD (90 atoms): 684 s on 16 vCPUs (AMD EPYC).", "rev-vdW-DF2 search for a saddle and its ends in our DFT code, with the learned potential PET-MAD choosing the steps, 2 runs (90 atoms): 1,089 to 1,404 s each on 16 vCPUs (Intel Xeon).", "rev-vdW-DF2 relaxation of a slab in our DFT code (87 atoms): 33 s on 16 vCPUs (AMD EPYC).", "rev-vdW-DF2 single point on a slab in our DFT code, with a search for lower electronic states, 3 runs (87 to 90 atoms): 16 to 285 s each on 16 vCPUs (AMD EPYC, Intel Xeon).", "r²SCAN+rVV10 single point on a slab in our DFT code, with a search for lower electronic states, 2 runs (87 to 90 atoms): 89 to 170 s each on 16 vCPUs (AMD EPYC).", "optB88-vdW single point on a slab in our DFT code, with a search for lower electronic states, 2 runs (87 to 90 atoms): 48 to 69 s each on 16 vCPUs (AMD EPYC).", "RPBE single point on a slab in our DFT code, with a search for lower electronic states, 2 runs (87 to 90 atoms): 24 to 62 s each on 16 vCPUs (AMD EPYC, Intel Xeon).", "searches for saddles and their ends with a learned potential, and not DFT (90 atoms): 12 s on one shared H100.", "rev-vdW-DF2 force constants of an adsorbate by finite differences in our DFT code (90 atoms): 214 s on 16 vCPUs (AMD EPYC)."]}